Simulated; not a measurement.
{"formula": "Cs2NaErBr6", "space_group": "Fm-3m", "property": "band gap", "method": {"name": "HSE06, without phonons or spin–orbit coupling", "program": "our DFT code"}, "notes": ["Real 4f levels can lie within the gap, and absorb light below it.", "The remaining notes are on the crystal's structure and ground state.", "Er is calculated as trivalent, with its 4f electrons held in the core, so their moment and levels are left out. Its PAW file is pslibrary's, regenerated with an added f projector that was set by agreement with VASP."], "structure": {"cell": {"a": 11.16}, "sites": [["Cs", "8c", 0.25, 0.25, 0.25], ["Na", "4a", 0, 0, 0], ["Er", "4b", 0.5, 0.5, 0.5], ["Br", "24e", 0.2545, 0, 0]], "relaxed_in": "r²SCAN+rVV10", "starting_structure": "a calculated one from the Open Quantum Materials Database"}, "values": {"band_gap_eV": 5.63, "gap_type": "direct", "valence_top_at": "Γ", "conduction_bottom_at": "Γ", "least_direct_gap_eV": 5.63}, "ground_state": {"method": "r²SCAN+rVV10", "program": "our DFT code", "energy_above_hull_meV_per_atom": 0, "band_gap_eV": 4.89, "magnetic_order_without_4f_moments": "none"}, "notes_on_the_results": {"on_the_method": {"known_error": "In our tests on ten ionic halides to which it gave 4 to 6 eV, HSE06 was 1.1 to 2.6 eV narrower than the measured band gap."}}, "run_times": {"this_property": ["Our DFT code, HSE06 single point with band energies (10 atoms, 16 k-points, bands at 2 k-points): 32 s on 16 vCPUs (Intel Xeon)."]}}